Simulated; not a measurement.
{"formula": "Y2WO6", "space_group": "P2_12_12_1", "property": "shifts of the vibrations at Γ with pressure", "method": {"name": "harmonic modes at Γ, from force constants by perturbation theory in r²SCAN, in cells with 2% less and more volume, with the shape and atoms relaxed", "program": "The DFT code, with our own scripts for the modes and their slopes", "known_error": "In our tests on 14 insulators without moments, half of 62 measured slopes, all under 10 cm⁻¹ per GPa, were met within 0.4, and nine in ten within 1.1."}, "notes": ["A Grüneisen parameter is −d ln ν/d ln V, and a slope is that times the frequency over the bulk modulus, both at zero pressure and 0 K.", "In our tests, two codes' Grüneisen parameters differed by up to 0.15 for lines above 170 cm⁻¹, and mostly by up to 0.4 for those from 90 to 150, and none under 90 was compared. For a line near 90 cm⁻¹ that pressure softens fast, they were −5.9 and −4.4.", "Polar modes are taken at their transverse frequencies.", "The values leave out spin–orbit coupling.", "The remaining notes are on the crystal's structure and ground state.", "A real form can lie above another if it is made at high pressure or temperature. DFT can also misrank two forms, as r²SCAN puts rutile above anatase, and hcp Co above bcc.", "In a wide-gap oxide of Ti, V, Nb, Ta, Mo or W, the gap in r²SCAN is typically 0 to 15% below the measured edge of absorption, by our tests."], "structure": {"cell": {"a": 5.22, "b": 9.049, "c": 9.905}, "sites": [["Y", "4a", 0.0196, 0.103, 0.4656], ["Y", "4a", 0.0369, 0.2195, 0.8719], ["W", "4a", 0.0392, 0.495, 0.3471], ["O", "4a", 0.0827, 0.8439, 0.0307], ["O", "4a", 0.1749, 0.9528, 0.2965], ["O", "4a", 0.1831, 0.6374, 0.8194], ["O", "4a", 0.1932, 0.6392, 0.2365], ["O", "4a", 0.2307, 0.1129, 0.0679], ["O", "4a", 0.2525, 0.4102, 0.9936]], "relaxed_in": "r²SCAN", "starting_structure": "a measured one from the Crystallography Open Database"}, "values": {"highest_mode_slope_cm-1_per_GPa": 3.9, "highest_mode_gruneisen_parameter": 0.69, "least_gruneisen_parameter_of_modes_from_50_cm-1": -0.1, "modes": [{"frequency_cm-1": 72, "symmetry": "A", "allowed_in": "Raman", "gruneisen_parameter": 1.0, "slope_cm-1_per_GPa": 0.5, "kinetic_energy_and_motion": "W 50%, Y 31%, O 18%; shifts WO₆ groups"}, {"frequency_cm-1": 75, "symmetry": "B1", "allowed_in": "Raman and infrared", "gruneisen_parameter": 0.9, "slope_cm-1_per_GPa": 0.4, "kinetic_energy_and_motion": "W 53%, Y 38%; shifts WO₆ groups"}, {"frequency_cm-1": 86, "symmetry": "A", "allowed_in": "Raman", "gruneisen_parameter": 1.0, "slope_cm-1_per_GPa": 0.6, "kinetic_energy_and_motion": "W 47%, Y 40%"}, {"frequency_cm-1": 86, "symmetry": "B1", "allowed_in": "Raman and infrared", "gruneisen_parameter": 0.3, "slope_cm-1_per_GPa": 0.2, "kinetic_energy_and_motion": "W 58%, Y 27%; shifts WO₆ groups"}, {"frequency_cm-1": 87, "symmetry": "B2", "allowed_in": "Raman and infrared", "gruneisen_parameter": 0.4, "slope_cm-1_per_GPa": 0.2, "kinetic_energy_and_motion": "W 50%, O 26%, Y 24%; shifts WO₆ groups"}, {"frequency_cm-1": 99, "symmetry": "A", "allowed_in": "Raman", "gruneisen_parameter": 1.7, "slope_cm-1_per_GPa": 1.1, "kinetic_energy_and_motion": "W 55%, Y 33%; shifts WO₆ groups"}, {"frequency_cm-1": 112, "symmetry": "B2", "allowed_in": "Raman and infrared", "gruneisen_parameter": 1.3, "slope_cm-1_per_GPa": 1.0, "kinetic_energy_and_motion": "W 55%, Y 38%"}, {"frequency_cm-1": 112, "symmetry": "B3", "allowed_in": "Raman and infrared", "gruneisen_parameter": 2.2, "slope_cm-1_per_GPa": 1.7, "kinetic_energy_and_motion": "Y 52%, O 29%, W 20%"}, {"frequency_cm-1": 113, "symmetry": "B1", "allowed_in": "Raman and infrared", "gruneisen_parameter": 1.9, "slope_cm-1_per_GPa": 1.5, "kinetic_energy_and_motion": "Y 72%, O 21%"}, {"frequency_cm-1": 125, "symmetry": "A", "allowed_in": "Raman", "gruneisen_parameter": 2.3, "slope_cm-1_per_GPa": 1.9, "kinetic_energy_and_motion": "Y 69%, O 24%"}, {"frequency_cm-1": 128, "symmetry": "B2", "allowed_in": "Raman and infrared", "gruneisen_parameter": 2.8, "slope_cm-1_per_GPa": 2.4, "kinetic_energy_and_motion": "Y 89%"}, {"frequency_cm-1": 130, "symmetry": "B3", "allowed_in": "Raman and infrared", "gruneisen_parameter": 0.9, "slope_cm-1_per_GPa": 0.8, "kinetic_energy_and_motion": "W 64%, Y 22%; shifts WO₆ groups"}, {"frequency_cm-1": 134, "symmetry": "B3", "allowed_in": "Raman and infrared", "gruneisen_parameter": 0.4, "slope_cm-1_per_GPa": 0.4, "kinetic_energy_and_motion": "Y 51%, O 28%, W 21%"}, {"frequency_cm-1": 135, "symmetry": "A", "allowed_in": "Raman", "gruneisen_parameter": 2.5, "slope_cm-1_per_GPa": 2.3, "kinetic_energy_and_motion": "Y 85%"}, {"frequency_cm-1": 143, "symmetry": "B3", "allowed_in": "Raman and infrared", "gruneisen_parameter": 0.2, "slope_cm-1_per_GPa": 0.2, "kinetic_energy_and_motion": "Y 44%, O 34%, W 22%"}, {"frequency_cm-1": 154, "symmetry": "B1", "allowed_in": "Raman and infrared", "gruneisen_parameter": -0.1, "slope_cm-1_per_GPa": -0.1, "kinetic_energy_and_motion": "O 56%, Y 40%"}, {"frequency_cm-1": 155, "symmetry": "A", "allowed_in": "Raman", "gruneisen_parameter": 0.8, "slope_cm-1_per_GPa": 0.9, "kinetic_energy_and_motion": "O 52%, Y 33%, W 15%"}, {"frequency_cm-1": 157, "symmetry": "B3", "allowed_in": "Raman and infrared", "gruneisen_parameter": 1.4, "slope_cm-1_per_GPa": 1.5, "kinetic_energy_and_motion": "Y 78%"}, {"frequency_cm-1": 166, "symmetry": "B2", "allowed_in": "Raman and infrared", "gruneisen_parameter": 0.3, "slope_cm-1_per_GPa": 0.4, "kinetic_energy_and_motion": "Y 47%, O 42%"}, {"frequency_cm-1": 166, "symmetry": "B1", "allowed_in": "Raman and infrared", "gruneisen_parameter": 1.1, "slope_cm-1_per_GPa": 1.2, "kinetic_energy_and_motion": "O 51%, Y 34%"}, {"frequency_cm-1": 172, "symmetry": "A", "allowed_in": "Raman", "gruneisen_parameter": 1.19, "slope_cm-1_per_GPa": 1.4, "kinetic_energy_and_motion": "Y 68%, O 24%"}, {"frequency_cm-1": 176, "symmetry": "B1", "allowed_in": "Raman and infrared", "gruneisen_parameter": 1.27, "slope_cm-1_per_GPa": 1.5, "kinetic_energy_and_motion": "Y 60%, O 37%"}, {"frequency_cm-1": 180, "symmetry": "A", "allowed_in": "Raman", "gruneisen_parameter": 1.0, "slope_cm-1_per_GPa": 1.2, "kinetic_energy_and_motion": "O 57%, Y 39%"}, {"frequency_cm-1": 181, "symmetry": "B3", "allowed_in": "Raman and infrared", "gruneisen_parameter": 0.61, "slope_cm-1_per_GPa": 0.7, "kinetic_energy_and_motion": "O 46%, Y 36%, W 18%"}, {"frequency_cm-1": 181, "symmetry": "B2", "allowed_in": "Raman and infrared", "gruneisen_parameter": 1.23, "slope_cm-1_per_GPa": 1.5, "kinetic_energy_and_motion": "Y 49%, W 34%, O 17%"}, {"frequency_cm-1": 187, "symmetry": "B1", "allowed_in": "Raman and infrared", "gruneisen_parameter": 2.85, "slope_cm-1_per_GPa": 3.6, "kinetic_energy_and_motion": "Y 49%, O 44%; stretches Y–O"}, {"frequency_cm-1": 191, "symmetry": "B3", "allowed_in": "Raman and infrared", "gruneisen_parameter": 1.38, "slope_cm-1_per_GPa": 1.8, "kinetic_energy_and_motion": "Y 67%, O 17%, W 17%"}, {"frequency_cm-1": 195, "symmetry": "B2", "allowed_in": "Raman and infrared", "gruneisen_parameter": 2.3, "slope_cm-1_per_GPa": 3.0, "kinetic_energy_and_motion": "O 52%, Y 45%"}, {"frequency_cm-1": 206, "symmetry": "B2", "allowed_in": "Raman and infrared", "gruneisen_parameter": 1.65, "slope_cm-1_per_GPa": 2.3, "kinetic_energy_and_motion": "Y 63%, O 23%"}, {"frequency_cm-1": 208, "symmetry": "A", "allowed_in": "Raman", "gruneisen_parameter": 0.51, "slope_cm-1_per_GPa": 0.7, "kinetic_energy_and_motion": "Y 49%, O 42%"}, {"frequency_cm-1": 208, "symmetry": "B3", "allowed_in": "Raman and infrared", "gruneisen_parameter": 1.4, "slope_cm-1_per_GPa": 2.0, "kinetic_energy_and_motion": "Y 78%"}, {"frequency_cm-1": 215, "symmetry": "B1", "allowed_in": "Raman and infrared", "gruneisen_parameter": 1.27, "slope_cm-1_per_GPa": 1.8, "kinetic_energy_and_motion": "Y 61%, W 20%, O 19%"}, {"frequency_cm-1": 216, "symmetry": "B2", "allowed_in": "Raman and infrared", "gruneisen_parameter": 0.64, "slope_cm-1_per_GPa": 0.9, "kinetic_energy_and_motion": "Y 55%, O 42%"}, {"frequency_cm-1": 224, "symmetry": "A", "allowed_in": "Raman", "gruneisen_parameter": 1.18, "slope_cm-1_per_GPa": 1.8, "kinetic_energy_and_motion": "Y 49%, O 37%"}, {"frequency_cm-1": 226, "symmetry": "B2", "allowed_in": "Raman and infrared", "gruneisen_parameter": 0.93, "slope_cm-1_per_GPa": 1.4, "kinetic_energy_and_motion": "Y 69%, O 28%"}, {"frequency_cm-1": 227, "symmetry": "B3", "allowed_in": "Raman and infrared", "gruneisen_parameter": 1.44, "slope_cm-1_per_GPa": 2.2, "kinetic_energy_and_motion": "O 72%, Y 20%"}, {"frequency_cm-1": 235, "symmetry": "B1", "allowed_in": "Raman and infrared", "gruneisen_parameter": 1.08, "slope_cm-1_per_GPa": 1.7, "kinetic_energy_and_motion": "Y 80%, O 19%"}, {"frequency_cm-1": 246, "symmetry": "A", "allowed_in": "Raman", "gruneisen_parameter": 1.86, "slope_cm-1_per_GPa": 3.1, "kinetic_energy_and_motion": "O 51%, Y 38%"}, {"frequency_cm-1": 250, "symmetry": "B3", "allowed_in": "Raman and infrared", "gruneisen_parameter": 1.34, "slope_cm-1_per_GPa": 2.3, "kinetic_energy_and_motion": "Y 72%, O 21%"}, {"frequency_cm-1": 255, "symmetry": "A", "allowed_in": "Raman", "gruneisen_parameter": 1.6, "slope_cm-1_per_GPa": 2.8, "kinetic_energy_and_motion": "O 50%, Y 30%, W 20%"}, {"frequency_cm-1": 258, "symmetry": "B1", "allowed_in": "Raman and infrared", "gruneisen_parameter": 0.92, "slope_cm-1_per_GPa": 1.6, "kinetic_energy_and_motion": "O 76%, Y 18%"}, {"frequency_cm-1": 260, "symmetry": "B2", "allowed_in": "Raman and infrared", "gruneisen_parameter": 1.14, "slope_cm-1_per_GPa": 2.0, "kinetic_energy_and_motion": "O 51%, Y 33%, W 16%"}, {"frequency_cm-1": 262, "symmetry": "B3", "allowed_in": "Raman and infrared", "gruneisen_parameter": 1.19, "slope_cm-1_per_GPa": 2.1, "kinetic_energy_and_motion": "O 78%"}, {"frequency_cm-1": 267, "symmetry": "B2", "allowed_in": "Raman and infrared", "gruneisen_parameter": 0.74, "slope_cm-1_per_GPa": 1.3, "kinetic_energy_and_motion": "O 64%, W 21%, Y 15%"}, {"frequency_cm-1": 271, "symmetry": "B1", "allowed_in": "Raman and infrared", "gruneisen_parameter": 1.15, "slope_cm-1_per_GPa": 2.1, "kinetic_energy_and_motion": "O 65%, Y 20%, W 15%"}, {"frequency_cm-1": 285, "symmetry": "A", "allowed_in": "Raman", "gruneisen_parameter": 1.3, "slope_cm-1_per_GPa": 2.5, "kinetic_energy_and_motion": "O 83%; bends WO₆ groups"}, {"frequency_cm-1": 286, "symmetry": "B2", "allowed_in": "Raman and infrared", "gruneisen_parameter": 0.77, "slope_cm-1_per_GPa": 1.5, "kinetic_energy_and_motion": "O 76%; bends WO₆ groups"}, {"frequency_cm-1": 286, "symmetry": "B3", "allowed_in": "Raman and infrared", "gruneisen_parameter": 1.02, "slope_cm-1_per_GPa": 2.0, "kinetic_energy_and_motion": "O 82%, W 16%; bends WO₆ groups"}, {"frequency_cm-1": 299, "symmetry": "B1", "allowed_in": "Raman and infrared", "gruneisen_parameter": 0.99, "slope_cm-1_per_GPa": 2.0, "kinetic_energy_and_motion": "O 54%, Y 26%, W 20%"}, {"frequency_cm-1": 303, "symmetry": "A", "allowed_in": "Raman", "gruneisen_parameter": 0.84, "slope_cm-1_per_GPa": 1.7, "kinetic_energy_and_motion": "O 84%; bends WO₆ groups"}, {"frequency_cm-1": 305, "symmetry": "B1", "allowed_in": "Raman and infrared", "gruneisen_parameter": 0.93, "slope_cm-1_per_GPa": 1.9, "kinetic_energy_and_motion": "O 84%; bends WO₆ groups"}, {"frequency_cm-1": 306, "symmetry": "B2", "allowed_in": "Raman and infrared", "gruneisen_parameter": 1.05, "slope_cm-1_per_GPa": 2.2, "kinetic_energy_and_motion": "O 97%; bends WO₆ groups"}, {"frequency_cm-1": 311, "symmetry": "B3", "allowed_in": "Raman and infrared", "gruneisen_parameter": 1.01, "slope_cm-1_per_GPa": 2.1, "kinetic_energy_and_motion": "O 84%; bends WO₆ groups"}, {"frequency_cm-1": 323, "symmetry": "B2", "allowed_in": "Raman and infrared", "gruneisen_parameter": 1.85, "slope_cm-1_per_GPa": 4.0, "kinetic_energy_and_motion": "O 99%; bends WO₆ groups"}, {"frequency_cm-1": 324, "symmetry": "B1", "allowed_in": "Raman and infrared", "gruneisen_parameter": 1.85, "slope_cm-1_per_GPa": 4.1, "kinetic_energy_and_motion": "O 94%; bends WO₆ groups"}, {"frequency_cm-1": 326, "symmetry": "B3", "allowed_in": "Raman and infrared", "gruneisen_parameter": 2.16, "slope_cm-1_per_GPa": 4.8, "kinetic_energy_and_motion": "O 97%; bends WO₆ groups"}, {"frequency_cm-1": 336, "symmetry": "A", "allowed_in": "Raman", "gruneisen_parameter": 1.58, "slope_cm-1_per_GPa": 3.6, "kinetic_energy_and_motion": "O 97%; bends WO₆ groups"}, {"frequency_cm-1": 351, "symmetry": "B2", "allowed_in": "Raman and infrared", "gruneisen_parameter": 1.44, "slope_cm-1_per_GPa": 3.4, "kinetic_energy_and_motion": "O 91%; bends WO₆ groups"}, {"frequency_cm-1": 355, "symmetry": "B1", "allowed_in": "Raman and infrared", "gruneisen_parameter": 1.44, "slope_cm-1_per_GPa": 3.5, "kinetic_energy_and_motion": "O 78%, W 18%; bends WO₆ groups"}, {"frequency_cm-1": 361, "symmetry": "A", "allowed_in": "Raman", "gruneisen_parameter": 1.5, "slope_cm-1_per_GPa": 3.6, "kinetic_energy_and_motion": "O 93%; bends WO₆ groups"}, {"frequency_cm-1": 363, "symmetry": "B3", "allowed_in": "Raman and infrared", "gruneisen_parameter": 1.59, "slope_cm-1_per_GPa": 3.9, "kinetic_energy_and_motion": "O 93%; stretches Y–O"}, {"frequency_cm-1": 381, "symmetry": "A", "allowed_in": "Raman", "gruneisen_parameter": 1.14, "slope_cm-1_per_GPa": 2.9, "kinetic_energy_and_motion": "O 87%; bends WO₆ groups"}, {"frequency_cm-1": 385, "symmetry": "B2", "allowed_in": "Raman and infrared", "gruneisen_parameter": 1.35, "slope_cm-1_per_GPa": 3.5, "kinetic_energy_and_motion": "O 93%; bends WO₆ groups"}, {"frequency_cm-1": 386, "symmetry": "B1", "allowed_in": "Raman and infrared", "gruneisen_parameter": 1.36, "slope_cm-1_per_GPa": 3.6, "kinetic_energy_and_motion": "O 87%; bends WO₆ groups"}, {"frequency_cm-1": 387, "symmetry": "A", "allowed_in": "Raman", "gruneisen_parameter": 1.53, "slope_cm-1_per_GPa": 4.0, "kinetic_energy_and_motion": "O 85%; bends WO₆ groups"}, {"frequency_cm-1": 404, "symmetry": "B3", "allowed_in": "Raman and infrared", "gruneisen_parameter": 0.96, "slope_cm-1_per_GPa": 2.6, "kinetic_energy_and_motion": "O 98%; bends WO₆ groups"}, {"frequency_cm-1": 430, "symmetry": "B1", "allowed_in": "Raman and infrared", "gruneisen_parameter": 0.9, "slope_cm-1_per_GPa": 2.6, "kinetic_energy_and_motion": "O 97%; bends WO₆ groups"}, {"frequency_cm-1": 432, "symmetry": "B2", "allowed_in": "Raman and infrared", "gruneisen_parameter": 1.35, "slope_cm-1_per_GPa": 3.9, "kinetic_energy_and_motion": "O 92%; bends WO₆ groups"}, {"frequency_cm-1": 433, "symmetry": "B3", "allowed_in": "Raman and infrared", "gruneisen_parameter": 1.4, "slope_cm-1_per_GPa": 4.1, "kinetic_energy_and_motion": "O 93%; bends WO₆ groups"}, {"frequency_cm-1": 448, "symmetry": "B1", "allowed_in": "Raman and infrared", "gruneisen_parameter": 1.37, "slope_cm-1_per_GPa": 4.2, "kinetic_energy_and_motion": "O 92%; bends WO₆ groups"}, {"frequency_cm-1": 460, "symmetry": "A", "allowed_in": "Raman", "gruneisen_parameter": 1.29, "slope_cm-1_per_GPa": 4.0, "kinetic_energy_and_motion": "O 98%; bends WO₆ groups"}, {"frequency_cm-1": 474, "symmetry": "B3", "allowed_in": "Raman and infrared", "gruneisen_parameter": 0.94, "slope_cm-1_per_GPa": 3.0, "kinetic_energy_and_motion": "O 97%; bends WO₆ groups"}, {"frequency_cm-1": 475, "symmetry": "B2", "allowed_in": "Raman and infrared", "gruneisen_parameter": 1.1, "slope_cm-1_per_GPa": 3.5, "kinetic_energy_and_motion": "O 95%; bends WO₆ groups"}, {"frequency_cm-1": 494, "symmetry": "A", "allowed_in": "Raman", "gruneisen_parameter": 0.95, "slope_cm-1_per_GPa": 3.2, "kinetic_energy_and_motion": "O 96%; bends WO₆ groups"}, {"frequency_cm-1": 499, "symmetry": "B2", "allowed_in": "Raman and infrared", "gruneisen_parameter": 1.31, "slope_cm-1_per_GPa": 4.4, "kinetic_energy_and_motion": "O 95%; bends WO₆ groups"}, {"frequency_cm-1": 508, "symmetry": "B1", "allowed_in": "Raman and infrared", "gruneisen_parameter": 1.15, "slope_cm-1_per_GPa": 4.0, "kinetic_energy_and_motion": "O 99%; bends WO₆ groups"}, {"frequency_cm-1": 511, "symmetry": "B3", "allowed_in": "Raman and infrared", "gruneisen_parameter": 1.04, "slope_cm-1_per_GPa": 3.6, "kinetic_energy_and_motion": "O 97%; stretches W–O antisymmetrically"}, {"frequency_cm-1": 527, "symmetry": "A", "allowed_in": "Raman", "gruneisen_parameter": 0.96, "slope_cm-1_per_GPa": 3.4, "kinetic_energy_and_motion": "O 99%; bends WO₆ groups"}, {"frequency_cm-1": 534, "symmetry": "B3", "allowed_in": "Raman and infrared", "gruneisen_parameter": 0.89, "slope_cm-1_per_GPa": 3.2, "kinetic_energy_and_motion": "O 99%; bends WO₆ groups"}, {"frequency_cm-1": 536, "symmetry": "B3", "allowed_in": "Raman and infrared", "gruneisen_parameter": 0.91, "slope_cm-1_per_GPa": 3.3, "kinetic_energy_and_motion": "O 98%; bends WO₆ groups"}, {"frequency_cm-1": 541, "symmetry": "B1", "allowed_in": "Raman and infrared", "gruneisen_parameter": 0.97, "slope_cm-1_per_GPa": 3.6, "kinetic_energy_and_motion": "O 99%; bends WO₆ groups"}, {"frequency_cm-1": 549, "symmetry": "A", "allowed_in": "Raman", "gruneisen_parameter": 0.93, "slope_cm-1_per_GPa": 3.4, "kinetic_energy_and_motion": "O 99%; bends WO₆ groups"}, {"frequency_cm-1": 560, "symmetry": "B2", "allowed_in": "Raman and infrared", "gruneisen_parameter": 0.99, "slope_cm-1_per_GPa": 3.8, "kinetic_energy_and_motion": "O 99%; stretches W–O antisymmetrically"}, {"frequency_cm-1": 565, "symmetry": "B2", "allowed_in": "Raman and infrared", "gruneisen_parameter": 0.93, "slope_cm-1_per_GPa": 3.5, "kinetic_energy_and_motion": "O 96%; stretches Y–O"}, {"frequency_cm-1": 566, "symmetry": "B1", "allowed_in": "Raman and infrared", "gruneisen_parameter": 0.89, "slope_cm-1_per_GPa": 3.4, "kinetic_energy_and_motion": "O 99%; stretches W–O antisymmetrically"}, {"frequency_cm-1": 593, "symmetry": "B3", "allowed_in": "Raman and infrared", "gruneisen_parameter": 1.17, "slope_cm-1_per_GPa": 4.7, "kinetic_energy_and_motion": "O 100%; stretches W–O antisymmetrically"}, {"frequency_cm-1": 595, "symmetry": "A", "allowed_in": "Raman", "gruneisen_parameter": 0.99, "slope_cm-1_per_GPa": 4.0, "kinetic_energy_and_motion": "O 94%; stretches W–O antisymmetrically"}, {"frequency_cm-1": 599, "symmetry": "B2", "allowed_in": "Raman and infrared", "gruneisen_parameter": 1.16, "slope_cm-1_per_GPa": 4.7, "kinetic_energy_and_motion": "O 98%; stretches Y–O"}, {"frequency_cm-1": 602, "symmetry": "A", "allowed_in": "Raman", "gruneisen_parameter": 1.1, "slope_cm-1_per_GPa": 4.5, "kinetic_energy_and_motion": "O 97%; stretches W–O antisymmetrically"}, {"frequency_cm-1": 606, "symmetry": "B1", "allowed_in": "Raman and infrared", "gruneisen_parameter": 1.11, "slope_cm-1_per_GPa": 4.6, "kinetic_energy_and_motion": "O 98%; stretches Y–O"}, {"frequency_cm-1": 626, "symmetry": "B1", "allowed_in": "Raman and infrared", "gruneisen_parameter": 1.03, "slope_cm-1_per_GPa": 4.4, "kinetic_energy_and_motion": "O 96%; stretches W–O antisymmetrically"}, {"frequency_cm-1": 630, "symmetry": "B3", "allowed_in": "Raman and infrared", "gruneisen_parameter": 1.07, "slope_cm-1_per_GPa": 4.6, "kinetic_energy_and_motion": "O 97%; stretches W–O antisymmetrically"}, {"frequency_cm-1": 630, "symmetry": "B2", "allowed_in": "Raman and infrared", "gruneisen_parameter": 0.94, "slope_cm-1_per_GPa": 4.0, "kinetic_energy_and_motion": "O 94%; stretches W–O antisymmetrically"}, {"frequency_cm-1": 634, "symmetry": "A", "allowed_in": "Raman", "gruneisen_parameter": 1.04, "slope_cm-1_per_GPa": 4.5, "kinetic_energy_and_motion": "O 97%; stretches W–O antisymmetrically"}, {"frequency_cm-1": 639, "symmetry": "B2", "allowed_in": "Raman and infrared", "gruneisen_parameter": 0.88, "slope_cm-1_per_GPa": 3.8, "kinetic_energy_and_motion": "O 98%; stretches W–O antisymmetrically"}, {"frequency_cm-1": 648, "symmetry": "B1", "allowed_in": "Raman and infrared", "gruneisen_parameter": 0.9, "slope_cm-1_per_GPa": 4.0, "kinetic_energy_and_motion": "O 94%; stretches W–O antisymmetrically"}, {"frequency_cm-1": 687, "symmetry": "B2", "allowed_in": "Raman and infrared", "gruneisen_parameter": 0.97, "slope_cm-1_per_GPa": 4.5, "kinetic_energy_and_motion": "O 93%; stretches W–O antisymmetrically"}, {"frequency_cm-1": 688, "symmetry": "A", "allowed_in": "Raman", "gruneisen_parameter": 0.92, "slope_cm-1_per_GPa": 4.3, "kinetic_energy_and_motion": "O 97%; stretches W–O antisymmetrically"}, {"frequency_cm-1": 706, "symmetry": "B1", "allowed_in": "Raman and infrared", "gruneisen_parameter": 0.96, "slope_cm-1_per_GPa": 4.6, "kinetic_energy_and_motion": "O 96%; stretches W–O antisymmetrically"}, {"frequency_cm-1": 722, "symmetry": "B3", "allowed_in": "Raman and infrared", "gruneisen_parameter": 0.7, "slope_cm-1_per_GPa": 3.4, "kinetic_energy_and_motion": "O 90%; stretches W–O antisymmetrically"}, {"frequency_cm-1": 752, "symmetry": "B3", "allowed_in": "Raman and infrared", "gruneisen_parameter": 0.93, "slope_cm-1_per_GPa": 4.7, "kinetic_energy_and_motion": "O 94%; stretches W–O"}, {"frequency_cm-1": 829, "symmetry": "B1", "allowed_in": "Raman and infrared", "gruneisen_parameter": 0.7, "slope_cm-1_per_GPa": 4.0, "kinetic_energy_and_motion": "O 99%; stretches W–O symmetrically"}, {"frequency_cm-1": 832, "symmetry": "A", "allowed_in": "Raman", "gruneisen_parameter": 0.73, "slope_cm-1_per_GPa": 4.1, "kinetic_energy_and_motion": "O 100%; stretches W–O symmetrically"}, {"frequency_cm-1": 837, "symmetry": "B2", "allowed_in": "Raman and infrared", "gruneisen_parameter": 0.68, "slope_cm-1_per_GPa": 3.9, "kinetic_energy_and_motion": "O 99%; stretches W–O symmetrically"}, {"frequency_cm-1": 843, "symmetry": "B3", "allowed_in": "Raman and infrared", "gruneisen_parameter": 0.69, "slope_cm-1_per_GPa": 3.9, "kinetic_energy_and_motion": "O 97%; stretches W–O"}], "bulk_modulus_GPa": 148, "percent_change_of_axes_for_1_percent_of_volume": {"a": 0.29, "b": 0.34, "c": 0.38}}, "ground_state": {"method": "r²SCAN", "program": "dft", "energy_above_hull_meV_per_atom": 16, "magnetic_order": "none"}, "notes_on_the_results": {"notes": ["A separate calculation of its harmonic spectrum, by frozen waves, found no imaginary mode at its own wavevectors.", "The remaining notes are on the crystal's structure and ground state.", "The crystal lies 16 meV per atom above another structure of this formula, one from the Materials Project in space group P2/c."]}, "run_times": {"this_property": ["r²SCAN relaxation in a fixed cell, 6 runs (36 atoms, 90 k-points): from 33 s (1 step) to 90 s (6 steps) on 16 vCPUs (AMD EPYC), summing to 6.7 min.", "r²SCAN DFPT Γ-point phonons with their ground state, 3 runs (36 atoms, 24 k-points): 93 s to 4.9 min each on 16 vCPUs, summing to 11 min.", "Together these used 4.7 vCPU-hours."]}}